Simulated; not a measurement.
{"formula": "Mn5Si3O12", "space_group": "I4_1/a", "property": "the elastic constants, and the bulk, shear and Young's moduli", "method": {"name": "small strains, starting from the crystal as relaxed in r²SCAN+rVV10", "program": "our DFT code", "run_in": "r²SCAN+rVV10", "as_run": ["Our DFT code strained the relaxed crystal, in r²SCAN+rVV10."], "by_quantity": ["elastic constant C₁₁, elastic constant C₁₂, elastic constant C₁₃, elastic constant C₃₃, elastic constant C₄₄, elastic constant C₆₆: r²SCAN+rVV10; in the listed cell's axes, as a mean over any domains of the calculated I4_1/a structure"], "in_general": "The cell is strained slightly along each independent direction, its atoms are relaxed, and the elastic constants are read from the stresses, in the ground state's own method and magnetic order. The moduli are Hill's means for a dense polycrystal at 0 K. They say how a perfect crystal gives at first, and nothing of when it yields or breaks. Our DFT code, VASP or ABINIT gives the forces and stresses, and our own scripts fit the constants to them. Outside our DFT code they also relax the atoms, and they correct VASP's stress for its cutoff."}, "notes": ["Our DFT code strained the relaxed crystal, in r²SCAN+rVV10."], "caution": "Some of these results are doubtful; see the notes after them.", "values": {"bulk_modulus_in_GPa": 166, "shear_modulus_in_GPa": 45, "Young's_modulus_in_GPa": 123}, "structure": {"origin_choice": 2, "cell": {"a": 11.743, "c": 11.826}, "sites": [["Mn", "8c", 0, 0, 0], ["Mn", "8d", 0, 0, 0.5], ["Mn", "8e", 0, 0.25, 0.3722], ["Mn", "16f", 0.1261, 0.0021, 0.7513], ["Si", "4a", 0, 0.25, 0.125], ["Si", "4b", 0, 0.25, 0.625], ["Si", "16f", 0.1244, 0.4957, 0.7596], ["O", "16f", 0.035, 0.051, 0.3303], ["O", "16f", 0.0355, 0.4417, 0.8533], ["O", "16f", 0.0469, 0.1524, 0.0384], ["O", "16f", 0.0538, 0.3429, 0.5351], ["O", "16f", 0.1479, 0.0411, 0.5455], ["O", "16f", 0.1679, 0.4686, 0.0632]], "relaxed_in": "r²SCAN+rVV10", "starting_structure": "a measured one from the Crystallography Open Database"}, "notes_on_the_results": {"notes": ["Elastic constants in GPa (atoms relaxed under strains of about 1%, x along a and y in the plane of a and b): C₁₁ = 242, C₁₂ = 140, C₁₃ = 136, C₃₃ = 196, C₄₄ = 39.8, C₆₆ = 58.5, C₁₆ = −5.8.", "A polycrystal, by Hill's mean: bulk modulus 166 GPa, shear modulus 44.7 GPa, Young's modulus 123 GPa, Poisson's ratio 0.38.", "The constants are rough, as the different strains' results disagree by up to 17 GPa."], "on_the_method": {"caveats": ["The constants are rough, as the different strains' results disagree by up to 17 GPa."]}}, "run_times": {"this_calculation": ["Our DFT code, r²SCAN+rVV10 relaxation in a fixed cell for the elastic constants, 5 runs (80 atoms, 4×4×4 k-mesh, spin-polarised): from 4.5 min (6 steps) to 18 min (7 steps) on 16 vCPUs, summing to 53 min.", "Our DFT code, r²SCAN+rVV10 single point for the elastic constants (80 atoms, 4×4×4 k-mesh, spin-polarised): 47 s on 16 vCPUs (AMD EPYC).", "Together these used 14 vCPU-hours."]}}